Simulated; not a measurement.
{"formula": "RbCuAl(PO4)2", "space_group": "P2_1/c", "property": "relaxed structure and formation energy", "method": {"name": "r²SCAN+U (U = 3 eV on Cu)", "program": "dft", "known_error": "On oxides, oxysalts and halides of mono- and divalent Cu in our tests, each left out of the fit of its elements' energies, it missed measured formation enthalpies by 0.02 eV per atom on average. Its competing phases and elements may have used any of our builds. Put on one zero, their energies agreed within 0.13 meV per atom in nine of ten, but about one magnetic run in fifty ended in another state."}, "notes": ["A learned potential took the relaxation's first steps, and DFT finished it. No distortion of lower symmetry was looked for, except any that an order of spins or orbitals brings, so the crystal may be unstable against one.", "The hull is built from a list of measured and predicted phases of these elements, in the same method. Most of those were relaxed by a learned potential and then loosely by DFT, which in a few left the potential's cell as it was.", "The energies of the metals with a U, and of O₂, F₂ and Cl₂, each have a shift that is fitted to measured formation enthalpies.", "A label such as P1 counts that element's sites, in the structure's order.", "Our list of phases has no other structure of this formula, so none was compared.", "In our tests on ten oxides and oxychlorides of divalent Cu, the gap in r²SCAN with a U missed measured ones by 0.4 eV on average, and was from 1.0 too narrow to 0.4 too wide.", "r²SCAN+U can choose the wrong magnetic order, or give one to a crystal that really has none."], "caution": "Some of these results are doubtful; see the notes after them.", "values": {"formation_energy_eV_per_atom": -2.511, "energy_above_hull_meV_per_atom": 0, "band_gap_eV": 2.48, "gap_is_direct": false, "least_direct_gap_eV": 2.54, "density_g_per_cm3": 3.69, "volume_Å3_per_atom": 12.66, "magnetic_order": "antiferromagnetic", "kind_of_order_is_decided_in_this_method": true, "net_moment_μB_per_formula_unit": 0.0, "dimensions_of_bonding": 3, "is_polar": false, "nearest_neighbours_Å": {"P–O": 1.52, "Al–O": 1.79, "Cu–O": 1.92, "Rb–O": 2.96}, "neighbours": {"Rb": "12 O at 2.96 to 3.43 Å [1 more O at 3.75 Å]", "Cu": "6 O (4 at 1.92 to 1.99 and 2 at 2.46 to 2.51 Å) and 2 Cu at 2.89 and 2.98 Å", "Al": "5 O at 1.79 to 1.90 Å [AlO₅ trigonal bipyramid]", "P1 and P2": "4 O at 1.52 to 1.57 Å", "O1": "1 P at 1.55 Å, 1 Al at 1.79 Å (P–O–Al 136°), 1 Cu at 2.46 Å and 1 Rb at 3.36 Å", "O2": "1 P at 1.57 Å, 2 Cu at 1.98 and 1.99 Å and 1 Rb at 3.00 Å", "O3": "1 P at 1.54 Å, 1 Al at 1.79 Å (P–O–Al 143°) and 2 Rb at 2.96 and 3.43 Å", "O4 and O5": "1 P at 1.52 to 1.53 Å, 1 Al at 1.89 to 1.90 Å (P–O–Al 143 to 146°) and 2 Rb at 3.07 to 3.34 Å", "O6": "1 P at 1.54 Å, 1 Al at 1.80 Å (P–O–Al 131°) and 1 Rb at 3.05 Å", "O7": "1 P at 1.53 Å, 1 Cu at 1.92 Å (P–O–Cu 125°) and 2 Rb at 3.01 and 3.36 Å", "O8": "1 P at 1.54 Å, 2 Cu at 1.97 and 2.51 Å and 1 Rb at 3.10 Å"}, "shortest_distances_of_other_pairs_Å": {"Cu–P": 2.76, "Rb–P": 3.53, "Rb–Cu": 3.67, "Rb–Al": 3.76, "Cu–Al": 3.87}, "lowest_mixture_of_other_formulas": [{"formula": "RbAlP2O7", "space_group": "P-1", "share_of_atoms": 0.846, "formation_energy_eV_per_atom": -2.806, "structure_is_by_analogy": true}, {"formula": "CuO", "space_group": "C2/c", "share_of_atoms": 0.154, "formation_energy_eV_per_atom": -0.813, "structure_is_from": "the Materials Project"}], "energy_above_that_mixture_meV_per_atom": -12}, "structure": {"cell": {"a": 5.067, "b": 14.1, "c": 9.364, "beta": 100.24}, "sites": [["Rb", "4e", 0.2125, 0.1734, 0.2864], ["Cu", "4e", 0.2389, 0.0417, 0.9512], ["Al", "4e", 0.247, 0.6298, 0.8897], ["P", "4e", 0.2747, 0.6718, 0.5496], ["P", "4e", 0.2783, 0.0122, 0.6643], ["O", "4e", 0.0085, 0.0503, 0.6965], ["O", "4e", 0.0959, 0.5857, 0.485], ["O", "4e", 0.1596, 0.7418, 0.9594], ["O", "4e", 0.2298, 0.5782, 0.075], ["O", "4e", 0.2522, 0.688, 0.7082], ["O", "4e", 0.4103, 0.0906, 0.5868], ["O", "4e", 0.4329, 0.1594, 0.9695], ["O", "4e", 0.4516, 0.5101, 0.3128]], "relaxed_in": "r²SCAN+U (U = 3 eV on Cu)", "before_relaxation": {"source": "a calculated one from the Materials Project", "space_group": "P2_1/c", "cell": {"a": 5.129, "b": 14.217, "c": 9.464, "beta": 100.21}, "sites": [["Rb", "4e", 0.2135, 0.174, 0.287], ["Cu", "4e", 0.2395, 0.0422, 0.9504], ["Al", "4e", 0.2457, 0.6297, 0.8889], ["P", "4e", 0.2731, 0.6719, 0.5495], ["P", "4e", 0.2791, 0.0125, 0.6645], ["O", "4e", 0.011, 0.051, 0.6962], ["O", "4e", 0.0951, 0.586, 0.4845], ["O", "4e", 0.1583, 0.7416, 0.959], ["O", "4e", 0.2302, 0.5779, 0.0752], ["O", "4e", 0.2509, 0.6885, 0.7077], ["O", "4e", 0.413, 0.0905, 0.5877], ["O", "4e", 0.4352, 0.1602, 0.9701], ["O", "4e", 0.4513, 0.5104, 0.3128]]}}, "notes_on_the_results": {"notes": ["Through its 6 O, Cu shares edges with 2 Cu and 1 P, and corners with 1 Al and 4 P. Through its 5 O, Al shares corners with 1 Cu and 5 P. Through its 4 O, P1 shares corners with 3 Cu and 2 Al. Through its 4 O, P2 shares an edge with 1 Cu, and corners with 1 Cu and 3 Al. That count leaves out Rb.", "The formation energy is relative to bcc Rb, Cu's fitted energy, fcc Al, black P (measured enthalpies usually start from red P or else from white P, which lies higher) and O₂'s fitted energy.", "The relaxed crystal is itself among the listed phases, one from the Materials Project, and the Materials Project or the COD lists a sample in its space group.", "Occupations of the d shells' natural orbitals, out of 1 for each spin, with U = 3 eV on Cu: Cu, majority 1.00 × 3, 0.99 × 2 and minority 1.00 × 3, 0.99, 0.29.", "The electrons with a U may settle in several states, and this is the lowest that a search found in this cell.", "The band gap is indirect, from the zone-boundary point k = (0.5, 0.5, −0.5) to Γ. The least direct gap lies at a point near k = (0.42, 0, −0.53). Here k is in the reciprocal axes of the conventional cell."]}, "run_times": {"relaxation_and_ground_state": ["The learned potential PET-MAD, first guess at the structure, which DFT may not use (52 atoms): 17 s on 4 vCPUs (Intel Xeon).", "r²SCAN+U single point, 22 runs: from 12 s (52 atoms, 16 k-points, light settings) to 1.7 min (52 atoms, 64 k-points, spin-polarised) on 16 vCPUs (AMD EPYC), summing to 12 min.", "r²SCAN+U search for the lowest filling of the orbitals, 2 runs (52 atoms, 6 k-points, spin-polarised, light settings): 72 s to 14 min each on 4 vCPUs (AMD EPYC).", "r²SCAN+U relaxation (52 atoms, 20 k-points, spin-polarised, 7 steps): 54 s on 16 vCPUs (AMD EPYC).", "r²SCAN+U single point with band energies, 3 runs (52 atoms, 64 k-points, spin-polarised): from 95 s (bands at 14 k-points) to 3.2 min (bands at 57 k-points) on 16 vCPUs, summing to 7.9 min.", "Together these used 6.6 vCPU-hours."]}}